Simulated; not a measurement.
{"formula": "Ti2IrB2", "space_group": "P4/mbm", "property": "plasma frequency and Fermi velocity", "method": {"name": "r²SCAN", "program": "The DFT code and BoltzTraP2 26.3.1", "known_error": "In our tests on 28 metals, its plasma frequencies missed the measured ones by 13% in the median and were mostly too high, most of all in the magnets Fe and FeSn, at 1.7 and 2.6 times the measured."}, "notes": ["BoltzTraP2 interpolated the bands from 190 irreducible k-points. The sums over the Fermi surface are at 300 K, without spin–orbit coupling. The plasma frequency is Drude's, unscreened. All electrons are taken to have one mean free path λ, which isn't calculated. Correlations that make electrons heavier are left out."], "structure": {"cell": {"a": 5.721, "c": 3.382}, "sites": [["Ti", "4g", 0.1746, 0.6746, 0], ["Ir", "2b", 0, 0, 0.5], ["B", "4h", 0.3874, 0.8874, 0.5]], "relaxed_in": "r²SCAN", "starting_structure": "a calculated one from the Alexandria database"}, "values": {"plasma_frequency_eV": 4.29, "rms_fermi_velocity_1e5_m_per_s": 4.31, "resistivity_times_mean_free_path_1e-16_ohm_m2": 12.1, "lowest_plasma_frequency_eV": 3.03, "highest_plasma_frequency_eV": 6.07, "resistivity_times_mean_free_path_along_best_axis_1e-16_ohm_m2": 6.4, "resistivity_times_mean_free_path_along_worst_axis_1e-16_ohm_m2": 21.7}, "ground_state": {"method": "r²SCAN", "program": "dft", "energy_above_hull_meV_per_atom": 28, "magnetic_order": "none"}, "notes_on_the_results": {"notes": ["The plasma frequency is 3.03 eV in the ab plane and 6.07 along c, with a root mean square of 4.29. On their own k-mesh, these sums have 0.42 states per eV and atom at the Fermi level.", "The resistivity times λ is 21.7 × 10⁻¹⁶ Ω m² in the ab plane and 6.40 along c, with a harmonic mean of 12.1."]}, "run_times": {"this_property": ["r²SCAN single point with band energies (10 atoms, 384 k-points, bands at 80 k-points): 12 s on 4 vCPUs (AMD EPYC).", "r²SCAN single point with band energies, 2 runs (10 atoms, 384 k-points): 8 s (bands at 190 k-points) and 12 s (bands at 320 k-points) on 16 vCPUs (AMD EPYC).", "BoltzTraP2, band interpolation and Boltzmann transport, 2 runs (10 atoms, 6 bands): 4 s (190 irreducible k-points) and 5 s (80 irreducible k-points) on 4 vCPUs (AMD EPYC).", "Together these used 6.7 vCPU-minutes."]}}